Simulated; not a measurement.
{"formula": "PdCrO2", "space_group": "R-3m", "property": "the elastic constants, and the bulk, shear and Young's moduli", "method": {"name": "small strains, starting from the crystal as relaxed in r²SCAN+D3", "program": "our DFT code", "run_in": "r²SCAN+D3", "as_run": ["Our DFT code strained the relaxed crystal, in r²SCAN+D3."], "by_quantity": ["bulk modulus: r²SCAN+D3, Hill's mean"], "in_general": "The cell is strained slightly along each independent direction, its atoms are relaxed, and the elastic constants are read from the stresses, in the ground state's own method and magnetic order. The moduli are Hill's means for a dense polycrystal at 0 K. They say how a perfect crystal gives at first, and nothing of when it yields or breaks. Our DFT code, VASP or ABINIT gives the forces and stresses, and our own scripts fit the constants to them. Outside our DFT code they also relax the atoms, and they correct VASP's stress for its cutoff.", "caveats": ["The ground state's runs didn't search the filling of the open d or f shell, so a state of lower energy, perhaps with a gap, may have been missed."]}, "notes": ["Our DFT code strained the relaxed crystal, in r²SCAN+D3."], "structure": {"cell": {"a": 2.903, "c": 18.151}, "sites": [["Pd", "3a", 0, 0, 0], ["Cr", "3b", 0, 0, 0.5], ["O", "6c", 0, 0, 0.1104]], "relaxed_in": "r²SCAN+D3", "starting_structure": "a calculated one from the Materials Project"}, "values": {"bulk_modulus_in_GPa": 195, "shear_modulus_in_GPa": 72, "Young's_modulus_in_GPa": 193}, "notes_on_the_results": {"notes": ["Elastic constants in GPa (atoms relaxed under strains of about 2%, x along a and y in the plane of a and b, averaged over magnetic domains): C₁₁ = 260, C₁₂ = 109, C₁₃ = 143, C₃₃ = 561, C₄₄ = 47.2, C₁₄ = −5.6.", "A polycrystal, by Hill's mean: bulk modulus 195 GPa, shear modulus 72.4 GPa, Young's modulus 193 GPa, Poisson's ratio 0.33."]}, "run_times": {"this_calculation": ["Our DFT code, r²SCAN+D3 relaxation in a fixed cell for the elastic constants, 9 runs (16 atoms, 891 k-points, spin-polarised): from 2.2 min to 10 min (both of those: 4 steps) on 16 vCPUs, summing to 54 min."]}}